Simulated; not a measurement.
{"formula": "RbK2VF5", "space_group": "Immm", "property": "magnetic ground state among collinear orders", "method": {"name": "r²SCAN+U (U = 1 eV on V)", "program": "dft", "known_error": "On oxides and halides with a U in our tests, it told rightly whether a magnet has a net moment or is an antiferromagnet in 158 of 184, missed measured ordered moments by 0.3 μB on average, and gave an order to 10 of 11 that really have none. Its competing phases and elements may have used any of our builds. Put on one zero, their energies agreed within 0.13 meV per atom in nine of ten, but about one magnetic run in fifty ended in another state."}, "notes": ["The moments are spins alone, and a site's is that within a sphere whose radius is about 0.4 of its atom's shortest bond.", "In our tests on five chlorides and bromides, the gap in r²SCAN with a U was up to 1.5 eV too narrow. We have tested no fluoride, whose gap may be several eV too narrow."], "caution": "Some of these results are doubtful; see the notes after them.", "values": {"magnetic_order": "antiferromagnetic", "kind_of_order_is_decided_in_this_method": true, "net_moment_μB_per_formula_unit": 0.0, "site_moments_μB": {"V": [2.24, -2.24]}, "list_of_orders": [{"order": "the ground state's order (spins opposed in all of the V–V pairs at 4.11 Å, all at 6.14 Å and half at 7.18 Å)", "energy_meV_per_magnetic_atom": -13.9}, {"order": "spins opposed in all of the V–V pairs at 4.11 Å, none at 6.14 Å and half at 7.18 Å", "energy_meV_per_magnetic_atom": -13.9}, {"order": "spins opposed in none of the V–V pairs at 4.11 Å, all at 6.14 Å and half at 7.18 Å", "energy_meV_per_magnetic_atom": -0.1}, {"order": "spins opposed in none of the V–V pairs at 4.11 Å, none at 6.14 Å and all at 7.18 Å", "energy_meV_per_magnetic_atom": -0.1}, {"order": "parallel spins", "energy_meV_per_magnetic_atom": 0}]}, "structure": {"cell": {"a": 4.107, "b": 6.143, "c": 12.316}, "sites": [["Rb", "2a", 0, 0, 0], ["K", "4j", 0.5, 0, 0.2866], ["V", "2c", 0.5, 0.5, 0], ["F", "2d", 0.5, 0, 0.5], ["F", "8l", 0, 0.2335, 0.3761]], "relaxed_in": "r²SCAN+U (U = 1 eV on V)", "starting_structure": "a calculated one from the Alexandria database"}, "ground_state": {"method": "r²SCAN+U", "program": "dft", "energy_above_hull_meV_per_atom": 6}, "notes_on_the_results": {"notes": ["By their coarse meshes of k-points, the list's energies can be several meV off.", "Spins are opposed in all of the V–V pairs at 4.11 Å. The spins form alternating (110) layers, 3.4 Å apart. The pairs that F bridges at over 140° are V–F–V at 4.11 Å (180°), all opposed.", "This is the lowest state found from six collinear starts. The list's distances and energies, per V, are from rougher runs with fewer k-points, on the structure relaxed from parallel spins. With the full k-points, and relaxed only where that promised a gain, this state lies 13.9 meV per V below parallel spins. Relaxing this order promised next to no gain, so its structure is the one to which the parallel start relaxed. The list leaves out the state without moments, which lies at +3271."]}}